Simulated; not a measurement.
{"material": "amorphous In₀.₈La₀.₂O₁.₅ on monolayer MoTe₂", "family": "amorphous insulators on monolayer channels", "design": {"channel": "MoTe2", "host": "In", "guest": "La", "share": 0.2, "nitrogen": 0}, "what": "one cell of amorphous In₀.₈La₀.₂O₁.₅", "formula": "In35La9O66", "method": "Quenched from the melt with the learned potential PET-MAD, which also gave the vibrations, and relaxed with its cell in r²SCAN (our DFT code). The gap with vibrations is from one snapshot, so its difference from the gap at rest is noisy. A gap is at Γ. It passes over one filled level for every 20 anions, and up to as many empty ones that are spread over fewer than ten atoms. The optical permittivity is from r²SCAN in VASP.", "check_against_measurements": {"summary": "This method failed its check, against 20 barriers for holes by photoemission on MoS₂ and WS₂ of one or more layers. A change of insulator was 1.31 eV off (root mean square), where 0.5 was allowed and predicting no change gives 1.28. The values were 1.0 eV off, and the worst, one each of TiO₂ and ZnO, 2.5 eV. Three changes of channel on silica were 0.95 eV off, against 0.57. Six conduction edges by internal photoemission were from 0.4 eV too low to 1.4 eV too high. These figures are from before hydrogen was tethered to the anions in the melt. The channel's gap, which the barrier for electrons subtracts, is unchecked, as are the density, the permittivity and the bonds.", "properties": {}}, "caveats": ["By our own rule, a cell is partly crystallised if its cations' strongest Bragg peak is over half a perfect crystal's. Glassy ones have 0.15 to 0.4 of it, and some lie between.", "The hybrid's gaps of these glasses can miss those of real films by about 2 eV either way. Silica's is 9.9 eV against a measured 8.9 (Afanas'ev and Stesmans, 2000)."], "quench_ps": 14.7, "partly_crystallised": false, "density_g_cm3": 6.563, "optical_permittivity_zz": 4.34, "gap_ev": {"r2scan": 1.834, "hse06": 2.774, "dielectric_dependent_pbe0": 3.323, "dielectric_dependent_pbe0_with_vibrations": 3.109}, "cations": {"In": {"anions_around": 5.343, "median_bond_angstrom": 2.15}, "La": {"anions_around": 6.889, "median_bond_angstrom": 2.498}}, "largest_force_left_ev_angstrom": 0.019, "structure_from_learned_potential": {"lattice_angstrom": [[11.708, 0.0, 0.0], [0.0, 11.708, 0.0], [0.0, 0.0, 11.708]], "sites_fractional": [["O", 0.6517, 0.3336, 0.6331], ["O", 0.4945, 0.803, 0.4278], ["O", 0.0442, 0.0273, 0.9506], ["La", 0.5943, 0.1874, 0.2317], ["O", 0.1383, 0.1797, 0.8029], ["In", 0.3382, 0.8288, 0.0203], ["O", 0.4383, 0.5522, 0.5488], ["O", 0.3713, 0.4542, 0.7932], ["O", 0.8497, 0.3866, 0.4641], ["In", 0.1355, 0.0355, 0.3905], ["O", 0.0115, 0.18, 0.4226], ["In", 0.8993, 0.7812, 0.9125], ["O", 0.0198, 0.4745, 0.6628], ["O", 0.7435, 0.0774, 0.6122], ["In", 0.8396, 0.6886, 0.1729], ["O", 0.0015, 0.3828, 0.1797], ["In", 0.4777, 0.4852, 0.3845], ["In", 0.2049, 0.7747, 0.2619], ["In", 0.0268, 0.9601, 0.1219], ["In", 0.7853, 0.5409, 0.3966], ["In", 0.8291, 0.7197, 0.6627], ["O", 0.3076, 0.6632, 0.9456], ["O", 0.278, 0.9463, 0.6473], ["In", 0.6153, 0.4454, 0.1458], ["O", 0.2632, 0.3868, 0.2132], ["O", 0.1809, 0.6158, 0.1747], ["O", 0.5651, 0.0085, 0.7155], ["O", 0.1948, 0.3332, 0.6464], ["O", 0.8779, 0.0637, 0.1426], ["O", 0.2309, 0.1407, 0.4979], ["O", 0.2828, 0.9246, 0.3647], ["In", 0.3317, 0.8122, 0.51], ["O", 0.8268, 0.9345, 0.4274], ["O", 0.7476, 0.3011, 0.1097], ["O", 0.4306, 0.7698, 0.6575], ["O", 0.0977, 0.4625, 0.4356], ["In", 0.4219, 0.9223, 0.7581], ["In", 0.2548, 0.138, 0.6758], ["In", 0.5767, 0.6685, 0.5788], ["O", 0.7299, 0.8667, 0.9116], ["La", 0.8973, 0.4379, 0.0235], ["O", 0.5574, 0.1504, 0.4755], ["O", 0.7594, 0.1591, 0.3617], ["O", 0.6656, 0.7501, 0.1412], ["O", 0.5477, 0.2486, 0.8471], ["In", 0.6988, 0.2849, 0.4679], ["O", 0.2007, 0.7124, 0.4342], ["In", 0.1191, 0.3899, 0.8004], ["La", 0.6407, 0.9582, 0.4684], ["O", 0.5439, 0.5201, 0.9927], ["O", 0.3475, 0.071, 0.8372], ["O", 0.059, 0.8872, 0.2915], ["O", 0.1454, 0.4781, 0.9501], ["In", 0.1213, 0.4765, 0.2642], ["In", 0.3897, 0.1955, 0.4519], ["O", 0.122, 0.106, 0.2154], ["La", 0.7222, 0.9529, 0.0972], ["In", 0.703, 0.231, 0.949], ["In", 0.2539, 0.218, 0.1854], ["O", 0.0405, 0.9604, 0.5291], ["O", 0.9861, 0.7219, 0.5729], ["O", 0.8099, 0.6458, 0.8255], ["In", 0.4043, 0.9694, 0.2402], ["In", 0.8979, 0.0797, 0.5247], ["O", 0.8967, 0.6733, 0.34], ["In", 0.0436, 0.3219, 0.535], ["O", 0.0688, 0.7594, 0.8705], ["O", 0.895, 0.8385, 0.0865], ["O", 0.4913, 0.3126, 0.0989], ["In", 0.4453, 0.1634, 0.9734], ["In", 0.5541, 0.4319, 0.8315], ["O", 0.4692, 0.8303, 0.9024], ["O", 0.6824, 0.8134, 0.6259], ["In", 0.962, 0.156, 0.8231], ["O", 0.609, 0.37, 0.3327], ["O", 0.7286, 0.398, 0.8761], ["O", 0.6012, 0.1039, 0.0356], ["In", 0.577, 0.1778, 0.6739], ["In", 0.5399, 0.7178, 0.2674], ["La", 0.8268, 0.4241, 0.6984], ["In", 0.7363, 0.9633, 0.7574], ["In", 0.206, 0.0874, 0.9478], ["In", 0.9586, 0.8213, 0.4235], ["O", 0.5529, 0.6, 0.7593], ["O", 0.3897, 0.7937, 0.1909], ["O", 0.2822, 0.2385, 0.01], ["La", 0.3428, 0.4687, 0.0499], ["In", 0.1254, 0.6551, 0.0009], ["O", 0.6192, 0.614, 0.3981], ["O", 0.9444, 0.6266, 0.038], ["In", 0.1135, 0.5936, 0.5536], ["O", 0.7971, 0.1086, 0.8618], ["O", 0.7687, 0.5235, 0.2003], ["O", 0.2127, 0.672, 0.6779], ["O", 0.9578, 0.3316, 0.8638], ["In", 0.3636, 0.6377, 0.7694], ["La", 0.6235, 0.6964, 0.9207], ["O", 0.3611, 0.3667, 0.441], ["O", 0.5805, 0.9802, 0.2594], ["O", 0.407, 0.2276, 0.6402], ["La", 0.9149, 0.2184, 0.2493], ["O", 0.3893, 0.1473, 0.277], ["O", 0.8973, 0.8773, 0.7435], ["In", 0.3584, 0.4035, 0.6176], ["La", 0.0985, 0.8478, 0.7001], ["O", 0.7532, 0.5802, 0.5803], ["O", 0.3462, 0.0131, 0.0668], ["O", 0.4737, 0.5513, 0.2184], ["O", 0.9404, 0.2177, 0.6467], ["O", 0.1689, 0.8336, 0.0868]]}, "structure_after_r2scan": {"lattice_angstrom": [[11.84, 0.134, -0.147], [0.134, 11.81, 0.022], [-0.147, 0.022, 11.447]], "sites_fractional": [["O", 0.649, 0.3369, 0.6349], ["O", 0.4931, 0.8016, 0.4312], ["O", 0.0492, 0.0237, 0.9429], ["La", 0.5897, 0.1866, 0.2357], ["O", 0.1366, 0.1753, 0.797], ["In", 0.3356, 0.8248, 0.0199], ["O", 0.4352, 0.5535, 0.5507], ["O", 0.3785, 0.4546, 0.7952], ["O", 0.8495, 0.3883, 0.4669], ["In", 0.1331, 0.0352, 0.3913], ["O", 0.0128, 0.1826, 0.4205], ["In", 0.898, 0.7798, 0.9163], ["O", 0.0197, 0.475, 0.665], ["O", 0.7422, 0.0792, 0.6127], ["In", 0.841, 0.687, 0.1746], ["O", 0.0074, 0.3777, 0.1764], ["In", 0.475, 0.4859, 0.3849], ["In", 0.2033, 0.7749, 0.2621], ["In", 0.0266, 0.9587, 0.1171], ["In", 0.7865, 0.5445, 0.3999], ["In", 0.8309, 0.7193, 0.6647], ["O", 0.3082, 0.6616, 0.9457], ["O", 0.2734, 0.9448, 0.6514], ["In", 0.6193, 0.4446, 0.1483], ["O", 0.2648, 0.3859, 0.2111], ["O", 0.1843, 0.6152, 0.1767], ["O", 0.5641, 0.0073, 0.7069], ["O", 0.1961, 0.3329, 0.6455], ["O", 0.8772, 0.0613, 0.1375], ["O", 0.2356, 0.1387, 0.4919], ["O", 0.2796, 0.9227, 0.3651], ["In", 0.3285, 0.8086, 0.5125], ["O", 0.8176, 0.9338, 0.4221], ["O", 0.7489, 0.3012, 0.1149], ["O", 0.4318, 0.7705, 0.6607], ["O", 0.0936, 0.4662, 0.4346], ["In", 0.4246, 0.9248, 0.7585], ["In", 0.2575, 0.1393, 0.6732], ["In", 0.575, 0.6694, 0.5796], ["O", 0.7262, 0.8684, 0.9153], ["La", 0.8961, 0.4419, 0.0217], ["O", 0.5593, 0.1552, 0.4681], ["O", 0.7672, 0.1636, 0.366], ["O", 0.6664, 0.7498, 0.1449], ["O", 0.5524, 0.2495, 0.846], ["In", 0.7008, 0.2895, 0.4693], ["O", 0.2, 0.7107, 0.4347], ["In", 0.1205, 0.3838, 0.8029], ["La", 0.6351, 0.9547, 0.4732], ["O", 0.552, 0.5203, 0.9916], ["O", 0.3529, 0.0759, 0.8349], ["O", 0.057, 0.8887, 0.292], ["O", 0.153, 0.4769, 0.9501], ["In", 0.1241, 0.4762, 0.261], ["In", 0.3892, 0.1988, 0.4479], ["O", 0.1195, 0.1052, 0.2099], ["La", 0.7209, 0.9502, 0.1056], ["In", 0.7061, 0.2275, 0.9523], ["In", 0.2445, 0.2201, 0.1836], ["O", 0.0324, 0.9659, 0.5289], ["O", 0.9857, 0.7255, 0.5755], ["O", 0.8091, 0.6454, 0.8326], ["In", 0.4002, 0.9682, 0.2419], ["In", 0.889, 0.086, 0.5142], ["O", 0.8933, 0.6763, 0.3468], ["In", 0.0379, 0.3261, 0.5327], ["O", 0.0637, 0.7544, 0.8694], ["O", 0.8948, 0.837, 0.0914], ["O", 0.4943, 0.3127, 0.0946], ["In", 0.4469, 0.1697, 0.9706], ["In", 0.5613, 0.4318, 0.8279], ["O", 0.467, 0.8275, 0.9046], ["O", 0.6818, 0.8109, 0.6272], ["In", 0.9619, 0.1556, 0.8196], ["O", 0.6062, 0.3709, 0.3313], ["O", 0.7336, 0.3934, 0.8782], ["O", 0.603, 0.1037, 0.0373], ["In", 0.5786, 0.1786, 0.6717], ["In", 0.539, 0.716, 0.2684], ["La", 0.8291, 0.4221, 0.7], ["In", 0.7366, 0.9648, 0.7592], ["In", 0.21, 0.0839, 0.946], ["In", 0.955, 0.8265, 0.4232], ["O", 0.5562, 0.5998, 0.7587], ["O", 0.389, 0.7929, 0.1939], ["O", 0.2817, 0.2359, 0.0066], ["La", 0.3479, 0.4677, 0.0477], ["In", 0.1281, 0.651, 0.9999], ["O", 0.6174, 0.6097, 0.4009], ["O", 0.9506, 0.624, 0.045], ["In", 0.1108, 0.5957, 0.5559], ["O", 0.8, 0.1097, 0.8602], ["O", 0.7713, 0.5244, 0.2031], ["O", 0.2148, 0.6768, 0.677], ["O", 0.9637, 0.3287, 0.8691], ["In", 0.3666, 0.6373, 0.7683], ["La", 0.6241, 0.6982, 0.923], ["O", 0.3606, 0.3693, 0.4383], ["O", 0.5759, 0.9794, 0.2625], ["O", 0.408, 0.2276, 0.638], ["La", 0.9153, 0.2178, 0.2415], ["O", 0.3864, 0.1467, 0.2708], ["O", 0.8937, 0.8752, 0.7469], ["In", 0.3561, 0.4039, 0.618], ["La", 0.0967, 0.8522, 0.7037], ["O", 0.7578, 0.5801, 0.584], ["O", 0.3426, 0.006, 0.0634], ["O", 0.4742, 0.5517, 0.2155], ["O", 0.9329, 0.2233, 0.6431], ["O", 0.1675, 0.8321, 0.0847]]}, "run_times": ["r²SCAN and HSE06 on the channel in our DFT code, 2 runs (3 to 12 atoms): 17 to 235 s each on 16 vCPUs (AMD EPYC, Intel Xeon).", "melt, quench and vibrations of the glass with PET-MAD, 6 runs (110 atoms): 834 to 1,153 s each on 4 vCPUs (Intel Xeon).", "r²SCAN relaxation of the glass in our DFT code, 6 runs (110 atoms): 163 to 472 s each on 16 vCPUs (AMD EPYC, Intel Xeon).", "levels of the glass in our DFT code, once with HSE06 and twice with dielectric-dependent PBE0, 6 runs (110 atoms): 335 to 518 s each on 16 vCPUs (AMD EPYC).", "melt and quench of the film with PET-MAD, 16 runs (162 atoms): 1,438 to 3,337 s each on 4 vCPUs (AMD EPYC, Intel Xeon).", "relaxation of the sheet on the film with PET-MAD and D3, 16 runs (198 atoms): 345 to 1,039 s each on 4 vCPUs (AMD EPYC, Intel Xeon).", "r²SCAN+rVV10 relaxation of the stack in our DFT code, 16 runs (198 atoms): 108 to 291 s each on 16 vCPUs (AMD EPYC, Intel Xeon)."]}